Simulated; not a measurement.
{"formula": "Rb3VBr7", "space_group": "Cm", "property": "relaxed structure and formation energy", "method": {"name": "r²SCAN+U+rVV10 (U = 1 eV on V)", "program": "dft", "known_error": "On oxides and halides with a U in our tests, it missed measured formation enthalpies by 0.03 eV per atom and volumes by 2% on average. Its competing phases and elements may have used any of our builds. Put on one zero, their energies agreed within 0.13 meV per atom in nine of ten, but about one magnetic run in fifty ended in another state."}, "notes": ["A learned potential took the relaxation's first steps, and DFT finished it. No distortion of lower symmetry was looked for, except any that an order of spins or orbitals brings, so the crystal may be unstable against one.", "The hull is built from a list of measured and predicted phases of these elements, in the same method. Most of those were relaxed by a learned potential and then loosely by DFT, which in a few left the potential's cell as it was.", "The energies of the metals with a U, and of O₂, F₂ and Cl₂, each have a shift that is fitted to measured formation enthalpies.", "A label such as Rb1 counts that element's sites, in the structure's order.", "The formation energy is relative to bcc Rb, V's fitted energy and solid Br₂.", "Our list of phases has no other structure of this formula, so none was compared.", "In our tests on five chlorides and bromides, the gap in r²SCAN with a U was up to 1.5 eV too narrow.", "r²SCAN+U+rVV10 can choose the wrong magnetic order, or give one to a crystal that really has none.", "A U can give moments to a compound with one d electron that really has none, as it does the metal SrVO₃, and VO₂, whose ions really pair."], "caution": "Some of these results are doubtful; see the notes after them.", "values": {"formation_energy_eV_per_atom": -1.42, "energy_above_hull_meV_per_atom": 88, "band_gap_eV": 0.7, "gap_is_direct": true, "least_direct_gap_eV": 0.7, "density_g_per_cm3": 3.73, "volume_Å3_per_atom": 35.07, "magnetic_order": "ferromagnetic", "kind_of_order_is_decided_in_this_method": false, "net_moment_μB_per_formula_unit": 1.0, "dimensions_of_bonding": 3, "is_polar": true, "nearest_neighbours_Å": {"V–Br": 2.45, "Rb–Br": 3.36}, "neighbours": {"Rb1": "9 Br at 3.38 to 3.78 Å [2 more Br at 4.35 Å]", "Rb2": "7 Br (6 at 3.36 to 3.56 and 1 at 4.13 Å) [1 more Br at 4.62 Å]", "V": "6 Br (2 at 2.45, 3 at 2.49 and 1 at 2.59 Å) [VBr₆ octahedron]", "Br1, Br2 and Br5": "1 V at 2.49 to 2.59 Å and 3 Rb at 3.41 to 3.69 Å", "Br3": "5 Rb (2 at 3.36, 1 at 3.38 and 2 at 3.56 Å)", "Br4": "1 V at 2.45 Å and 3 Rb (1 at 3.40, 1 at 3.78 and 1 at 4.13 Å)"}, "lowest_mixture_of_other_formulas": [{"formula": "Rb3V2Br9", "space_group": "P6_3/mmc", "share_of_atoms": 0.636, "formation_energy_eV_per_atom": -1.499, "structure_is_from": "the Materials Project"}, {"formula": "RbBr", "space_group": "Pm-3m", "share_of_atoms": 0.182, "formation_energy_eV_per_atom": -1.985, "structure_is_from": "the Materials Project"}, {"formula": "RbBr3", "space_group": "Pnma", "share_of_atoms": 0.182, "formation_energy_eV_per_atom": -1.063, "structure_is_by_analogy": true}], "energy_above_that_mixture_meV_per_atom": 88}, "structure": {"cell": {"a": 9.245, "b": 10.011, "c": 8.765, "beta": 107.96}, "sites": [["Rb", "2a", 0, 0, 0], ["Rb", "4b", 0.0724, 0.2673, 0.5384], ["V", "2a", 0.4899, 0, 0.0543], ["Br", "2a", 0.3606, 0, 0.2772], ["Br", "2a", 0.6099, 0, 0.8366], ["Br", "2a", 0.8749, 0, 0.5949], ["Br", "4b", 0.1648, 0.3249, 0.197], ["Br", "4b", 0.3092, 0.1736, 0.9038]], "relaxed_in": "r²SCAN+U+rVV10 (U = 1 eV on V)", "before_relaxation": {"source": "a calculated one from the Alexandria database", "space_group": "Cm", "cell": {"a": 9.777, "b": 10.133, "c": 8.995, "beta": 107.54}, "sites": [["Rb", "2a", 0, 0, 0], ["Rb", "4b", 0.0811, 0.272, 0.5571], ["V", "2a", 0.4838, 0, 0.068], ["Br", "2a", 0.3611, 0, 0.2865], ["Br", "2a", 0.6037, 0, 0.8551], ["Br", "2a", 0.8831, 0, 0.6012], ["Br", "4b", 0.1473, 0.3249, 0.2041], ["Br", "4b", 0.3103, 0.171, 0.9213]]}}, "notes_on_the_results": {"notes": ["The RbBr in the mixture lies 3 meV per atom below its usual form, which is in space group Fm-3m (COD 9009737).", "The magnetic order is undecided, since the lowest states are too close to rank with confidence.", "Occupations of the d shells' natural orbitals, out of 1 for each spin, with U = 1 eV on V: V, majority 0.99, 0.47, 0.43, 0.25, 0.24 and minority 0.35, 0.33, 0.14 × 2, 0.09.", "The electrons with a U may settle in several states, and this is the lowest that a search found in this cell.", "The band gap is direct, at the zone-boundary point k = (0, 0, 0.5). Both edges of the gap belong to the majority spin. Here k is in the reciprocal axes of the conventional cell."]}, "run_times": {"relaxation_and_ground_state": ["The learned potential PET-OMat, first guess at the structure, which DFT may not use (11 atoms): 10 s on 4 vCPUs (AMD EPYC).", "r²SCAN+U+rVV10 single point, 5 runs (11 atoms): from 8 s (18 k-points, spin-polarised, light settings) to 15 s (24 k-points, spin-polarised) on 4 vCPUs (AMD EPYC), summing to 57 s.", "r²SCAN+U+rVV10 single point, 10 runs (spin-polarised): from 7 s (11 atoms, 64 k-points, light settings) to 15 s (11 atoms, 128 k-points) on 16 vCPUs (AMD EPYC), summing to 1.8 min.", "r²SCAN+U+rVV10 search for the lowest filling of the orbitals, 2 runs (11 atoms, 9 k-points, spin-polarised, light settings): 16 to 62 s each on 4 vCPUs (AMD EPYC).", "r²SCAN+U+rVV10 relaxation, 4 runs (spin-polarised): from 12 s (11 atoms, 96 k-points, 2 steps) to 32 s (22 atoms, 60 k-points, 2 steps) on 16 vCPUs (AMD EPYC), summing to 78 s.", "r²SCAN+U+rVV10 single point with band energies, 2 runs (11 atoms, 120 k-points, spin-polarised): 23 s (bands at 113 k-points) and 27 s (bands at 17 k-points) on 16 vCPUs.", "Together these used 72 vCPU-minutes."]}}